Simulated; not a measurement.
{"formula": "Ta5GaAlSn", "space_group": "Fmmm", "property": "Mössbauer parameters", "of": {"nucleus": "119Sn"}, "method": {"name": "r²SCAN", "program": "dft", "known_error": "In our tests its isomer shifts missed 27 measured ones by 0.12 mm/s on average, and its splittings were typically a quarter off, and too large for tin(II)."}, "notes": ["The parameters are for atoms at rest. Velocities are for the γ ray of 23.87 keV. The splitting has the sign of eQVzz, for the excited level's tabulated quadrupole moment Q of −132 mb (Stone, IAEA, INDC(NDS)-0833, 2021).", "The isomer shift is against CaSnO₃ or SnO₂, from the density at the nucleus by a straight line that is fitted to the measured shifts of 27 sites. How well it ranks similar crystals hasn't been tested.", "Spin–orbit coupling is left out, which can move the gradients at and beside Ta and Sn. In our tests it moved some heavy elements' by next to nothing, and Bi's in Bi₂Se₃ by over half.", "The remaining notes are on the crystal's structure and ground state.", "r²SCAN puts grey tin, the reference for Sn, about 0.1 eV per atom too far below white tin, the metal (against the real difference in Mehl et al., arXiv:2010.07168). So a metal's formation energy can be about 0.1 eV too high for each Sn atom, as our fit to measured intermetallics also finds, with a wide scatter. That changes its energy above the hull only where elemental Sn is a competing phase."], "values": {"sites": {"Sn": {"isomer_shift_mm_per_s": 1.46, "quadrupole_splitting_mm_per_s": -0.84, "Vzz_1e21_V_per_m2": 9.8, "asymmetry": 0.44, "Vzz_axis": "along a"}}}, "structure": {"cell": {"a": 5.167, "b": 14.589, "c": 14.82}, "sites": [["Ta", "8g", 0.2456, 0, 0], ["Ta", "16m", 0, 0.1052, 0.1704], ["Ta", "16m", 0, 0.1823, 0.3997], ["Ga", "8h", 0, 0.1643, 0], ["Al", "8f", 0.25, 0.25, 0.25], ["Sn", "8i", 0, 0, 0.3308]], "relaxed_in": "r²SCAN", "starting_structure": "a calculated one, made by putting other elements into a structure from the Materials Project or the Crystallography Open Database and relaxing it with the learned potential PET-OMat"}, "ground_state": {"method": "r²SCAN", "program": "dft", "energy_above_hull_meV_per_atom": 23, "magnetic_order": "none"}, "notes_on_the_results": {"notes": ["By Löwdin's projections, Sn's valence shell holds 1.24 s and 3.05 p electrons, of which the p orbital along the axis of Vzz holds 0.97 electrons, and the two across it 1.04 each on average. These counts move charge from anions to cations, so they compare only between sites with like neighbours, and to about 0.03 electron. In our tests an imbalance of under 0.2 electron followed the gradient poorly. In a few test crystals an s electron was worth about +3.6 mm/s of shift, and a p electron −0.4."]}, "run_times": {"this_property": ["r²SCAN single point with electric field gradients, 2 runs (16 atoms): 12 s (320 k-points) and 19 s (648 k-points) on 16 vCPUs (AMD EPYC).", "r²SCAN single point (16 atoms, 320 k-points): 21 s on 16 vCPUs (AMD EPYC).", "Together these used 14 vCPU-minutes."]}}